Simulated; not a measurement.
{"formula": "MnFe", "space_group": "P-3m1", "property": "relaxed structure and formation energy", "method": {"name": "r²SCAN", "program": "dft", "known_error": "On magnetic metals in our tests, it missed measured formation enthalpies by 0.08 eV per atom and volumes by 2% on average. Its competing phases and elements may have used any of our builds. Put on one zero, their energies agreed within 0.13 meV per atom in nine of ten, but about one magnetic run in fifty ended in another state."}, "notes": ["A learned potential took the relaxation's first steps, and DFT finished it. No distortion of lower symmetry was looked for, except any that an order of spins or orbitals brings, so the crystal may be unstable against one.", "The hull is built from a list of measured and predicted phases of these elements, in the same method. Most of those were relaxed by a learned potential and then loosely by DFT, which in a few left the potential's cell as it was.", "In our tests the cohesive energies of 22 transition metals missed by 0.4 eV per atom on average, and a compound carries its elements' errors in proportion.", "The states at the Fermi level are averaged over about 0.1 eV.", "The formation energy is relative to antiferromagnetic δ-Mn (lower in r²SCAN than its usual form) and ferromagnetic bcc Fe.", "r²SCAN puts the magnetic metals Cr, Fe and Co too low in energy beside many of their compounds, so one that has been made can seem unstable, most of all where that element is among its competing phases. In our tests, the formation energies of CoSb, Co₂P, Zr₂Co, HfCo₂, FeGe, FeSi and Cr₃Si lay about 0.1 to 0.2 eV per atom above measured ones, but those of Pt's alloys with Cr or Fe (CrPt₃, FePt, FePt₃ and Fe₃Pt) lay about as far below.", "r²SCAN can give a metal moments that are too large, or that the real one lacks, and can choose the wrong order.", "r²SCAN's large moments on Mn made several metals' volumes over 5% too large in our tests."], "structure": {"cell": {"a": 2.689, "c": 8.54}, "sites": [["Mn", "2d", "1/3", "2/3", 0.1275], ["Fe", "2d", "1/3", "2/3", 0.624]], "relaxed_in": "r²SCAN", "before_relaxation": {"source": "a calculated one from the Alexandria database", "space_group": "P-3m1", "cell": {"a": 2.472, "c": 7.894}, "sites": [["Mn", "2d", "1/3", "2/3", 0.1283], ["Fe", "2d", "1/3", "2/3", 0.624]]}}, "values": {"formation_energy_eV_per_atom": 0.181, "energy_above_hull_meV_per_atom": 181, "cohesive_energy_eV_per_atom": 3.77, "band_gap_eV": 0.0, "states_at_fermi_level_per_eV_per_atom": 0.86, "unenhanced_sommerfeld_coefficient_mJ_per_K2_per_mol_of_atoms": 2.02, "density_g_per_cm3": 6.88, "volume_Å3_per_atom": 13.37, "magnetic_order": "antiferromagnetic", "kind_of_order_is_decided_in_this_method": true, "net_moment_μB_per_formula_unit": 0.0, "dimensions_of_bonding": 3, "is_polar": false, "nearest_neighbours_Å": {"Fe–Fe": 2.63, "Mn–Fe": 2.63}, "neighbours": {"Mn": "3 Fe at 2.63 Å and 9 Mn (3 at 2.67 and 6 at 2.69 Å) [anticuboctahedron]", "Fe": "9 Fe (3 at 2.63 and 6 at 2.69 Å) and 3 Mn at 2.63 Å [anticuboctahedron]"}, "lowest_mixture_of_other_formulas": [{"formula": "Fe", "share_of_atoms": 0.5}, {"formula": "Mn", "share_of_atoms": 0.5}], "energy_above_that_mixture_meV_per_atom": 181}, "notes_on_the_results": {"notes": ["Another structure of this formula, one from the Materials Project in space group P4/mmm, lies 66 meV per atom below the crystal. That structure has a formation energy of 0.114 eV per atom and 13.0 Å³ per atom, and is listed with 2 atoms in its primitive cell. On its own mesh of k-points, that structure's gap is zero in r²SCAN."]}, "run_times": {"relaxation_and_ground_state": ["The learned potential PET-OMat, first guess at the structure, which DFT may not use (4 atoms): 21 s on 4 vCPUs (AMD EPYC).", "r²SCAN single point, 3 runs (4 atoms, spin-polarised): from 49 s (225 k-points) to 2.6 min (1,152 k-points, light settings) on 4 vCPUs (AMD EPYC), summing to 5.5 min.", "r²SCAN relaxation (4 atoms, 900 k-points, spin-polarised, 10 steps): 29 s on 4 vCPUs (AMD EPYC).", "r²SCAN relaxation, 5 runs (spin-polarised): from 10 s (4 atoms, 5,000 k-points, 5 steps) to 15 s (8 atoms, 441 k-points, 6 steps) on 16 vCPUs, summing to 63 s.", "r²SCAN single point, 16 runs (spin-polarised): from 7 s (4 atoms, 676 k-points, light settings) to 21 s (8 atoms, 900 k-points) on 4 vCPUs, summing to 3.1 min.", "r²SCAN single point, 9 runs (8 atoms, spin-polarised, light settings): from 4 s (384 k-points) to 14 s (392 k-points) on 16 vCPUs, summing to 75 s.", "r²SCAN single point with band energies (8 atoms, 900 k-points, bands at 231 k-points, spin-polarised): 9 s on 16 vCPUs (AMD EPYC).", "Together these used 77 vCPU-minutes."]}}